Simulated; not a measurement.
{"formula": "RbFeF3", "space_group": "Cmmm", "property": "infrared spectrum", "method": {"name": "r²SCAN+U (U = 2.5 eV on Fe), from the harmonic vibrations at Γ and the Born charges, with those charges from Berry phases, and with the electronic permittivity in HSE06", "program": "dft", "known_error": "In our tests of r²SCAN on 200 measured infrared and Raman lines of 41 crystals, half of the frequencies were within 1.6% and nine in ten within 7%, soft ones worst, but no intensity was compared with a measurement; none of those tests was on a magnet."}, "notes": ["In our tests HSE06's electronic permittivity was 5% below the measured one in MnO, and 7 to 25% below PBEsol+U's in four oxides.", "Only a few kinds of bond are examined in naming a mode's motion, so it may also stretch others.", "The lines are at their harmonic, transverse frequencies. Stability away from Γ wasn't calculated. Intensities are areas, averaged over directions and for a mole of the formula as it's written. A relative one has the largest as 100, and is null where symmetry forbids the line. Brackets give the direction of the field that is absorbed. Only the main shares of the kinetic energy are given.", "The remaining notes are on the crystal's structure and ground state.", "In our tests on five chlorides and bromides, the gap in r²SCAN with a U was up to 1.5 eV too narrow. We have tested no fluoride, whose gap may be several eV too narrow.", "r²SCAN+U can choose the wrong magnetic order, or give one to a crystal that really has none.", "With a U, an order of the d orbitals can distort a crystal far more than it really does."], "caution": "Some of these results are doubtful; see the notes after them.", "structure": {"cell": {"a": 5.769, "b": 5.952, "c": 4.228}, "sites": [["Rb", "2a", 0, 0, 0], ["Fe", "2c", 0.5, 0, 0.5], ["F", "2b", 0.5, 0, 0], ["F", "4f", 0.25, 0.25, 0.5]], "relaxed_in": "r²SCAN+U (U = 2.5 eV on Fe)", "starting_structure": "a calculated one from the Materials Project"}, "values": {"infrared_active_lines": 11, "strongest_line_cm-1": 412, "its_intensity_km_per_mol": 190, "total_intensity_km_per_mol": 1066, "highest_polar_longitudinal_frequency_cm-1": 496, "lines": [{"frequency_cm-1": 113, "symmetry": "B2u (∥ b)", "relative_intensity": 14, "raman_active": false, "kinetic_energy": "Rb 57%, Fe 23%, F 20%"}, {"frequency_cm-1": 120, "symmetry": "B1u (∥ c)", "relative_intensity": 14, "raman_active": false, "kinetic_energy": "Rb 57%, Fe 24%, F 19%"}, {"frequency_cm-1": 121, "symmetry": "B3u (∥ a)", "relative_intensity": 11, "raman_active": false, "kinetic_energy": "Rb 55%, Fe 27%, F 18%"}, {"frequency_cm-1": 162, "symmetry": "B2u (∥ b)", "relative_intensity": 7, "raman_active": false, "kinetic_energy": "F 97%"}, {"frequency_cm-1": 163, "symmetry": "B3u (∥ a)", "relative_intensity": 27, "raman_active": false, "kinetic_energy": "F 87%"}, {"frequency_cm-1": 178, "symmetry": "Au", "relative_intensity": null, "raman_active": false, "kinetic_energy": "F 100%"}, {"frequency_cm-1": 216, "symmetry": "B2u (∥ b)", "relative_intensity": 68, "raman_active": false, "kinetic_energy": "F 71%, Fe 29%"}, {"frequency_cm-1": 216, "symmetry": "B3u (∥ a)", "relative_intensity": 64, "raman_active": false, "kinetic_energy": "F 80%, Fe 19%"}, {"frequency_cm-1": 219, "symmetry": "B1u (∥ c)", "relative_intensity": 73, "raman_active": false, "kinetic_energy": "F 67%, Fe 33%"}, {"frequency_cm-1": 374, "symmetry": "B1u (∥ c)", "relative_intensity": 90, "raman_active": false, "kinetic_energy": "F 85%, Fe 15%", "motion": "stretches Fe–F"}, {"frequency_cm-1": 391, "symmetry": "B3u (∥ a)", "relative_intensity": 94, "raman_active": false, "kinetic_energy": "F 87%", "motion": "stretches Fe–F"}, {"frequency_cm-1": 412, "symmetry": "B2u (∥ b)", "relative_intensity": 100, "raman_active": false, "kinetic_energy": "F 83%, Fe 17%", "motion": "stretches Fe–F"}]}, "ground_state": {"method": "r²SCAN+U", "program": "dft", "energy_above_hull_meV_per_atom": 6, "magnetic_order": "antiferromagnetic"}, "notes_on_the_results": {"notes": ["By symmetry, the optical modes are 3B1u + 4B2u + 4B3u, seen in infrared spectra alone; and Au, seen in neither.", "The second strongest line, at 391 cm⁻¹, is 94% as strong as the strongest, so a small error could make them change places.", "The Born charges, as means over directions and each element's atoms, are 1.25 for Rb, 2.32 for Fe and −1.19 for F. A line's dipole needn't follow from the mean Born charges, since their principal values run from −1.78 to −0.88 for F.", "The remaining notes are on the crystal's structure and ground state.", "The crystal's relaxation began in space group Pm-3m with 5 atoms in the primitive cell, and didn't keep that symmetry.", "The crystal lies 6 meV per atom above another structure of this formula, one built by analogy in space group I4/mcm."]}, "run_times": {"this_property": ["r²SCAN+U finite-difference Γ-point phonons with their ground state (10 atoms, 4×4×4 k-mesh, spin-polarised): 38 s on 16 vCPUs (AMD EPYC).", "r²SCAN+U single point with Berry-phase polarisation, 9 runs (10 atoms, 4×4×4 k-mesh, spin-polarised): 5 to 20 s each on 4 vCPUs (AMD EPYC), summing to 1.8 min.", "HSE06 single point (10 atoms, 16 k-points, spin-polarised): 18 s on 16 vCPUs (AMD EPYC).", "HSE06 DFPT permittivity and Born charges with their ground state (10 atoms, 16 k-points, further k-points of its own for the field's response, spin-polarised): 42 s on 16 vCPUs (AMD EPYC).", "Together these used 33 vCPU-minutes."]}}